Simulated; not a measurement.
{"material": "amorphous Ta₈₅Al₁₅ oxide", "nominal_atomic_percent": {"Al": 4.48, "O": 70.15, "Ta": 25.37}, "how_its_cells_were_made": "The learned potential PET-MAD-S 1.6 cooled 6 melts of about 100 atoms (starting temperature 4200 to 4400 K) at 92 to 97 K/ps, with its pressure corrected to DFT's, to 45% of their starting temperature, and then to 300 K in a few ps. VASP, in r²SCAN+rVV10 without spin, then relaxed each glass's atoms and volume at 0 K. Springs kept the hot anions from pairing. So fast a quench leaves more disorder than a real glass has, and the composition may really crystallise or unmix.", "cell": "Number 3 of 6. One cell's values scatter about the glass's.", "atoms_in_the_cell": {"Al": 5, "O": 70, "Ta": 25}, "structure": {"method": "A learned potential's quench, last relaxed in r²SCAN+rVV10 by our DFT code.", "cubic_cell_side_angstrom": 10.988, "positions_angstrom": {"Al": [[3.1, 9.6, 4.48], [0.56, 0.85, 3.05], [4.77, 0.36, 10.93], [5.22, 10.77, 2.7], [9.23, 6.43, 3.0]], "O": [[2.33, 7.26, 5.93], [2.0, 1.86, 6.61], [7.32, 2.75, 2.22], [6.93, 4.71, 9.64], [4.99, 9.9, 9.97], [3.93, 3.16, 0.72], [10.58, 3.15, 6.2], [5.67, 4.84, 1.73], [7.75, 2.8, 5.07], [1.33, 0.04, 1.65], [10.87, 5.82, 2.06], [1.75, 1.86, 3.81], [9.09, 5.91, 5.89], [2.46, 10.74, 5.67], [3.82, 0.08, 3.76], [6.97, 8.22, 5.54], [8.73, 9.4, 2.97], [10.95, 7.11, 7.74], [2.87, 5.53, 1.35], [4.47, 7.16, 2.67], [5.56, 1.02, 1.41], [9.12, 4.68, 3.6], [8.29, 2.13, 9.98], [7.51, 7.03, 3.22], [1.05, 7.81, 1.22], [5.8, 1.38, 9.86], [2.16, 8.71, 3.23], [8.59, 0.02, 5.32], [3.58, 7.93, 0.25], [10.53, 8.26, 10.07], [7.79, 10.01, 0.4], [9.41, 5.79, 9.89], [4.48, 2.6, 3.48], [0.53, 9.88, 7.64], [6.11, 9.15, 2.72], [3.74, 0.83, 8.2], [2.42, 7.25, 9.11], [9.06, 7.24, 1.32], [8.31, 7.91, 8.39], [3.38, 3.63, 5.38], [6.3, 7.41, 0.64], [5.29, 7.31, 8.85], [5.05, 1.45, 5.91], [3.8, 5.66, 7.31], [1.27, 2.8, 0.44], [3.16, 1.06, 10.74], [5.22, 3.51, 7.93], [6.97, 0.86, 7.36], [4.03, 10.15, 1.42], [1.9, 9.89, 10.41], [4.26, 5.3, 10.21], [9.5, 8.62, 6.26], [6.42, 0.44, 3.83], [0.11, 10.53, 4.15], [8.39, 3.87, 7.62], [10.48, 7.52, 3.89], [10.33, 0.49, 10.97], [5.13, 5.92, 4.81], [9.29, 3.91, 0.6], [1.38, 4.81, 6.94], [3.2, 9.39, 7.84], [6.64, 5.91, 7.18], [1.12, 1.21, 8.85], [10.15, 1.84, 2.69], [4.5, 8.71, 4.92], [2.37, 3.67, 9.05], [9.09, 10.46, 8.71], [0.98, 5.47, 10.57], [10.54, 3.44, 8.91], [2.14, 5.73, 3.96]], "Ta": [[9.05, 3.28, 2.29], [1.73, 6.59, 7.54], [5.75, 7.64, 4.07], [1.03, 3.12, 7.8], [1.36, 1.02, 10.81], [1.12, 6.98, 3.03], [5.33, 2.91, 1.93], [8.75, 4.01, 9.59], [10.61, 6.64, 0.1], [9.01, 4.0, 5.9], [3.98, 8.49, 9.35], [5.42, 5.31, 8.59], [2.51, 4.25, 10.91], [3.23, 1.7, 4.89], [6.98, 1.1, 5.42], [2.14, 10.94, 7.55], [2.38, 9.3, 1.1], [9.58, 9.61, 4.58], [10.09, 8.79, 8.27], [8.68, 0.33, 10.27], [5.39, 1.65, 8.08], [3.44, 5.45, 5.43], [7.54, 8.49, 1.55], [4.68, 6.3, 1.04], [7.93, 7.18, 6.73]]}}, "density": {"method": "The volume that VASP's r²SCAN+rVV10 gave after the learned potential's quench.", "known_error": "It was 4% from the measured density (root mean square) in 45 oxide glasses and dense films.", "g_per_cm3": 7.23}, "thermal_conductivity": {"method": "Calculated by the harmonic theory of Allen and Feldman, in r²SCAN+rVV10 without spin, by our plane-wave PAW DFT code. That relaxed the cell's atoms again at its volume, to 0.003 eV/Å, and found its force constants by perturbation theory, at 500 eV and Γ. They were interpolated to 4×4×4 wavevectors, with the long-ranged forces of the Born charges. A mode's diffusivity sums its couplings to the others by the heat flux, and we gave that sum's delta function a Gaussian's standard deviation of 1.1 meV, which is four spacings of the lower half of the modes. The modes have Bose–Einstein statistics, and the structure is frozen at every temperature. Anharmonicity, the long free paths of sound waves, any electrons' heat and a film's interfaces are left out.", "known_error": "It usually reads low, and it failed its check on films. For about 55 bulk oxide glasses at room temperature, it gave a median 0.8 of the measured value, and 0.65 to 1.1 for eight in ten. About a quarter of those were measured as diffusivities, which we multiplied by our own heat capacities. For 19 oxide and nitride films the median was 0.8 too, but that range was 0.5 to 1.6, and it predicted the changes between one laboratory's films no better than assuming none. In–Zn and In–Ga–Zn oxides read 0.45 to 0.75, and no oxide of Hf or Zr could be checked. Other temperatures are nearly unchecked, and the cold values can be much lower still, as Si₃N₄'s was at 100 K.", "at_300_k_w_per_m_k": 0.708, "along_x_y_and_z_at_300_k_w_per_m_k": [0.749, 0.736, 0.641], "by_temperature_w_per_m_k": {"100 K": 0.371, "150 K": 0.498, "200 K": 0.589, "250 K": 0.657, "300 K": 0.708, "400 K": 0.778, "500 K": 0.82, "600 K": 0.846}}, "dielectric_response": {"method": "Perturbation theory in r²SCAN+rVV10 by our DFT code, on a shifted 2×2×2 mesh, with the ions' part from the harmonic modes at Γ. One soft mode can dominate that part in a cell.", "known_error": "These weren't themselves checked against measurements. In 356 oxide cells both constants were a median 2% above those of a method in VASP, whose static constant erred by about 25% against measured oxides. That one was 1.6 to 1.8 times too high for five of nine films with much La or Zr, and only 0.4 to 0.6 of the four highest measured constants, those of Nb₂O₅, SrTa₂O₆, LaLuO₃ and a bismuth borate.", "electronic_dielectric_constant": 4.18, "static_dielectric_constant": 18.9, "mean_born_charges_e": {"Al": 3.42, "O": -2.43, "Ta": 6.12}}, "run_times": ["r²SCAN+rVV10 relaxation, perturbation theory with a field and Allen–Feldman sums in our DFT code (100 atoms): 351 s on 16 vCPUs (AMD EPYC)."]}